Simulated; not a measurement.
{"formula": "Ba2CaAl2As4", "space_group": "C2/m", "property": "point defect", "of": {"defect": "Ca vacancy"}, "method": {"name": "r²SCAN+rVV10 supercell at one k-point, searched from several starting structures in PBEsol, corrected for its size, and set against HSE06's band edges", "program": "VASP 6.6.1, with our DFT code for the band edges and the permittivity, and pydefect 0.10.1 for the correction"}, "notes": ["Charges from +2 to −2 were calculated, in a supercell of 54 atoms whose images lie 11.0 Å apart. There, at one mean-value k-point, away from Γ, VASP relaxed 23 defect structures with PBEsol, and then, with r²SCAN+rVV10, the best at each charge that the defect held. A relaxation stops, often at its first step in the second functional, once it is predicted to gain under 4 meV more in the first or 8 meV in the second, and that gain is counted. One that runs out of steps may have up to 50 meV left. The size correction (after Kumagai and Oba) uses a static permittivity of 15.1 to 17.9 by axis."], "caution": "Some of these results are doubtful; see the notes after them.", "structure": {"cell": {"a": 15.914, "b": 4.129, "c": 7.767, "beta": 109.65}, "sites": [["Ba", "4i", 0.1235, 0, 0.5445], ["Ca", "2a", 0, 0, 0], ["Al", "4i", 0.3296, 0, 0.0231], ["As", "4i", 0.2106, 0, 0.181], ["As", "4i", 0.475, 0, 0.2502]], "relaxed_in": "r²SCAN+rVV10", "starting_structure": "a calculated one from the Alexandria database"}, "values": {"host_band_gap_eV": 0.84, "stable_charges": [2, 0, -2], "further_charges_may_be_stable": true, "transition_levels": [{"charges": "+2/0", "above_valence_band_eV": 0.15, "below_conduction_band_eV": 0.68}, {"charges": "0/-2", "above_valence_band_eV": 0.5, "below_conduction_band_eV": 0.34}], "formation_energy_with_fermi_level_at_valence_band_top_eV": {"+2": 1.83, "0": 2.13, "-2": 3.13}, "formation_energy_with_fermi_level_in_mid_gap_eV": 2.13, "growth_for_these_energies": {"favours_the_defect": "most", "chemical_potentials_from_elements_at_0_K_eV": {"Ca": -2.45}, "in_equilibrium_with": ["solid Ba₃Al₂As₄ from the Materials Project", "solid Ca₃Al₂As₄ (structure by analogy)", "solid BaAs₂ from the Materials Project", "solid Ba₃Al₃As₅ from the Materials Project"]}, "opposite_growth": {"chemical_potentials_from_elements_at_0_K_eV": {"Ca": -1.5}, "in_equilibrium_with": ["elemental Al", "solid Ca₃Al₂As₄ (structure by analogy)", "solid Ca₃AlAs₃ from the Materials Project"], "adds_to_formation_energy_eV": 0.95}}, "ground_state": {"method": "r²SCAN+rVV10", "program": "our DFT code", "energy_above_hull_meV_per_atom": 5, "magnetic_order": "none"}, "notes_on_the_results": {"notes": ["Aligned by the mean electrostatic potential, HSE06's valence-band top lies 0.21 eV below r²SCAN+rVV10's, and its conduction-band bottom 0.09 eV above r²SCAN+rVV10's, whose gap is 0.53 eV with the supercell's settings. Unless it is said below, a deep level stays put while those edges move, so its depth changes by that edge's shift.", "The level (+2/0) takes more than one electron at once, and there the charge +1 lies at most 0.15 eV higher (which is what a free hole adds to the charge of 0), so the size of any negative U isn't known. The level (0/−2) takes more than one electron at once (negative U), and there the charge −1 lies 0.36 eV higher by a hydrogen-like estimate.", "At a charge of −2, its 6 nearest As (at first 2.95 to 3.17 Å away) move about 0.1 Å outwards, and its 4 nearest Al (at first 3.46 Å away) move about 0.1 Å inwards. At a charge of 0, its 6 nearest As (at first 2.95 to 3.17 Å away) move by up to 0.1 Å outwards and 0.7 Å inwards, and its 4 nearest Al (at first 3.46 Å away) move about 0.1 Å inwards, and two As have formed a bond of 2.61 Å. At a charge of +2, one As atom nearby moves 1.4 Å towards the site, and then has 2 Al at 2.52 to 3.37 Å, 2 As at 2.54 Å, 1 Ca at 3.21 Å and 1 Ba at 3.55 Å, while one other As atom moves 0.9 Å towards the site.", "These energies put the crystal 5 meV per atom above its competing phases of other formulas, which is within the functional's error, so it is taken as level with them, which narrows the chemical potentials' range or fixes them.", "At a charge of 0 or above, the vacancy's holes can bond the anions around it in many ways. So further starting structures brought those anions together, or moved one towards the empty site. The most promising new structures, if any, were also relaxed in r²SCAN+rVV10, and count where it finds them clearly lower. A still lower one isn't ruled out. That near the valence-band top, and at so high a charge, (+2/0) may not lie in the gap at all, given the error of the correction for the cell's size.", "The level (+2/0) lies inside r²SCAN's own valence band, and would leave the gap if it moved with that edge to HSE06's. Only the nearest neighbours are listed, so longer bonds may be left out.", "The remaining notes are on the crystal's structure and ground state.", "At its size, the gap in r²SCAN+rVV10 is typically 20 to 40% too narrow, by our tests, and can be under half the real one."], "on_the_method": {"known_error": "This sort of defect wasn't checked systematically, but donors' levels deeper than 0.1 eV were 0.4 eV from measured ones on average, and anion vacancies' 0.6 eV; formation energies were 0.5 eV off for Schottky and Frenkel pairs, nearly all in halides, and a like calculation of neutral oxygen vacancies was 0.8 eV off."}}, "run_times": {"this_property": ["Our DFT code, r²SCAN single point, 2 runs (9 atoms): 9 s (48 k-points) and 16 s (160 k-points) on 4 vCPUs (AMD EPYC).", "Our DFT code, r²SCAN single point with band energies (9 atoms, 96 k-points, bands at 178 k-points): 15 s on 16 vCPUs (AMD EPYC).", "Our DFT code, r²SCAN single point with band energies, 2 runs (9 atoms, 96 k-points): 19 s (bands at 32 k-points) and 19 s (bands at 26 k-points) on 4 vCPUs (AMD EPYC).", "Our DFT code, HSE06 single point with band energies (9 atoms, 80 k-points, bands at 2 k-points): 2.4 min on 16 vCPUs (AMD EPYC).", "Our DFT code, r²SCAN single point with band energies (9 atoms, 80 k-points, bands at 4 k-points): 10 s on 4 vCPUs (AMD EPYC).", "Our DFT code, r²SCAN DFPT Γ-point phonons, permittivity and Born charges with their ground state (9 atoms, 160 k-points, further k-points of its own for the field's response): 95 s on 16 vCPUs (AMD EPYC).", "pydefect, finite-size charge corrections, 17 runs: 2 to 3 s each on 4 vCPUs (Intel Xeon), summing to 36 s.", "Its runs, timed or not, include those on the perfect crystal, and any on an element, but not those behind its hull of competing phases."]}}